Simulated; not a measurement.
{"formula": "NpTeO6", "space_group": "R-3", "property": "relaxed structure and formation energy", "method": {"name": "r²SCAN", "program": "dft", "known_error": "On compounds of Pa to Cm in our tests, with or without rVV10, it missed over 50 measured formation enthalpies by 0.07 to 0.08 eV per atom and 147 volumes by 2.2% on average."}, "notes": ["The values with spin–orbit coupling rest on a further run, with no atom moved and the spins started along c. All the others leave it out. With Pa to Cm we haven't tested the coupling's effect on the formation energy against measurement, and it can differ much between functionals and between programs.", "The hull is built from a list of measured and predicted phases of these elements, in the same method. Most of those were relaxed by a learned potential and then loosely by DFT, which in a few left the potential's cell as it was.", "In our tests the cohesive energies of Th to Cm missed by up to 1 eV per atom.", "The formation energy is relative to α-Np, trigonal Te and O₂ molecules.", "Our list of phases has no other structure of this formula, so none was compared.", "A partly filled 5f shell has several states in r²SCAN, and a calculation can end in one that is up to 0.1 eV per atom above the lowest, with another gap and another ranking of the magnetic orders.", "The moments on neptunium are the spins alone, without the orbital moment, which opposes the spin and is usually as large or larger. The real moments on neptunium, and their order, may be quite different, or they may vanish.", "Neptunium has no stable isotope, so this crystal is radioactive.", "Its gap is called direct or indirect in the zone of the magnetic cell, which is twice as large as the crystal's primitive cell and folds its bands. r²SCAN puts the filled 5f levels of neptunium too high and the empty ones too low, so the real gap may be much wider than r²SCAN's, as it was by 1.5 to 2 eV in our tests of three dioxides.", "With spin–orbit coupling a gap in r²SCAN is usually too narrow, so it needn't be nearer the real one than the gap without.", "r²SCAN can choose the wrong magnetic order, or give one to a crystal that really has none."], "structure": {"cell": {"a": 5.31, "c": 13.77}, "sites": [["Np", "3a", 0, 0, 0], ["Te", "3b", 0, 0, 0.5], ["O", "18f", 0.0127, 0.4071, 0.247]], "relaxed_in": "r²SCAN", "before_relaxation": {"source": "a guess, made by putting other elements into another crystal's structure, and relaxing or resizing it with learned potentials", "space_group": "R-3", "cell": {"a": 5.355, "c": 13.456}, "sites": [["Np", "3a", 0, 0, 0], ["Te", "3b", 0, 0, 0.5], ["O", "18f", 0.0152, 0.4076, 0.2473]]}}, "values": {"formation_energy_eV_per_atom": -1.942, "energy_above_hull_meV_per_atom": 9, "cohesive_energy_eV_per_atom": 4.9, "band_gap_eV": 1.48, "gap_is_direct": true, "least_direct_gap_eV": 1.48, "density_g_per_cm3": 6.83, "volume_Å3_per_atom": 14.01, "magnetic_order": "antiferromagnetic", "kind_of_order_is_decided_in_this_method": true, "net_moment_μB_per_formula_unit": 0.0, "formation_energy_with_spin_orbit_eV_per_atom": -1.969, "band_gap_with_spin_orbit_eV": 1.35, "dimensions_of_bonding": 3, "is_polar": false, "nearest_neighbours_Å": {"Te–O": 1.92, "Np–O": 2.06}, "neighbours": {"Np": "6 O at 2.06 Å [NpO₆ octahedron]", "Te": "6 O at 1.92 Å [TeO₆ octahedron]", "O": "1 Te at 1.92 Å and 1 Np at 2.06 Å"}, "lowest_mixture_of_other_formulas": [{"formula": "NpO3", "space_group": "I4/mcm", "share_of_atoms": 0.5, "formation_energy_eV_per_atom": -2.971, "structure_is_by_analogy": true}, {"formula": "TeO3", "space_group": "R-3c", "share_of_atoms": 0.5, "formation_energy_eV_per_atom": -0.932, "structure_is_from": "the Materials Project"}], "energy_above_that_mixture_meV_per_atom": 9}, "notes_on_the_results": {"notes": ["DFT reaches this structure both by itself and after a learned potential has taken the relaxation's first steps. No distortion of lower symmetry was looked for, except any that an order of spins or orbitals brings, so the crystal may be unstable against one.", "The lowest orders that were compared lie within 1 meV per magnetic atom of each other, so in this method the crystal would order only below about 10 K, if at all, unless other pairs of spins couple more strongly.", "Through its 6 O, Np shares corners with 6 Te. Through its 6 O, Te shares corners with 6 Np.", "The relaxed crystal is itself among the listed phases, one built by analogy with a form of WTeO₆."]}, "run_times": {"relaxation_and_ground_state": ["The learned potential PET-OMat, first guess at the structure, which DFT may not use (8 atoms): 17 s on 4 vCPUs (AMD EPYC).", "r²SCAN single point, 9 runs: from 5 s (8 atoms, 4×4×4 k-mesh, light settings) to 43 s (8 atoms, 7×7×7 k-mesh, spin-polarised) on 4 vCPUs (Intel Xeon), summing to 3.5 min.", "r²SCAN single point, 6 runs (spin-polarised): from 7 s to 19 s (both of those: 16 atoms, 32 k-points, light settings) on 16 vCPUs, summing to 83 s.", "r²SCAN relaxation, 2 runs (8 atoms, spin-polarised): 35 s (4×4×4 k-mesh, 3 steps) and 1.7 min (98 k-points, 9 steps) on 4 vCPUs (Intel Xeon).", "r²SCAN single point with band energies, 2 runs (16 atoms, 196 k-points, spin-polarised): 13 s (bands at 6 k-points) and 18 s (bands at 46 k-points) on 16 vCPUs.", "r²SCAN single point with band energies (16 atoms, 32 k-points, bands at 9 k-points, spin-polarised): 34 s on 4 vCPUs (Intel Xeon).", "r²SCAN+SOC single point with band energies, 2 runs (16 atoms, 32 k-points): 63 s (bands at 9 k-points) and 83 s (with a search for the band edges over many further k-points) on 16 vCPUs.", "Together these used 96 vCPU-minutes."]}}